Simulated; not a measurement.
{"formula": "Fr2PdH6", "space_group": "Fm-3m", "property": "band gap", "method": {"name": "HSE06, without phonons or spin–orbit coupling, but for the values that name the coupling", "program": "dft", "known_error": "In our tests on nine compounds of Pd, Pt or Ir without moments, none an oxide, fluoride or chloride, HSE06 missed the measured gap by 0.3 eV on average, either way."}, "notes": ["The change that spin–orbit coupling makes to the gap is from HSE06 made self-consistent with it.", "The remaining notes are on the crystal's structure and ground state.", "Nearly all the compounds of Fr from which the hull is built are copies of like elements' compounds, so a missing competing phase is likelier than usual."], "structure": {"cell": {"a": 9.179}, "sites": [["Fr", "8c", 0.25, 0.25, 0.25], ["Pd", "4a", 0, 0, 0], ["H", "24e", 0.1776, 0, 0]], "relaxed_in": "r²SCAN", "starting_structure": "a guess, made by putting other elements into another crystal's structure, with its cell estimated from like compounds, by learned potentials and a fit to DFT's volumes"}, "values": {"band_gap_eV": 4.39, "gap_type": "direct", "valence_top_at": "X", "conduction_bottom_at": "X", "least_direct_gap_eV": 4.39, "band_gap_with_spin_orbit_eV": 4.28, "least_direct_gap_with_spin_orbit_eV": 4.28}, "ground_state": {"method": "r²SCAN", "program": "dft", "energy_above_hull_meV_per_atom": 0, "band_gap_eV": 3.76, "band_gap_with_spin_orbit_eV": 3.67, "magnetic_order": "none"}, "run_times": {"this_property": ["HSE06 single point with band energies, 3 runs (9 atoms, 3×3×3 k-mesh): from 7 s (bands at 1 k-point) to 15 s (bands at 3 k-points) on 16 vCPUs (Intel Xeon), summing to 29 s.", "HSE06+SOC single point with band energies (9 atoms, 3×3×3 k-mesh, bands at 1 k-point): 2.6 min on 32 vCPUs (Intel Xeon).", "Together these used 90 vCPU-minutes."]}}